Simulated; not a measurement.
{"formula": "Zr5Co2Ir", "space_group": "I4/mcm", "property": "relaxed structure and formation energy", "method": {"name": "r²SCAN", "program": "dft", "known_error": "On alloys and other crystals with few anions or none in our tests, it missed measured formation enthalpies by 0.05 eV per atom and volumes by 1.5% on average. Its competing phases and elements may have used any of our builds. Put on one zero, their energies agreed within 0.13 meV per atom in nine of ten, but about one magnetic run in fifty ended in another state."}, "notes": ["A learned potential took the relaxation's first steps, and DFT finished it. No distortion of lower symmetry was looked for, except any that an order of spins or orbitals brings, so the crystal may be unstable against one.", "The values with spin–orbit coupling rest on a further run, with no atom moved. All the others leave it out.", "The hull is built from a list of measured and predicted phases of these elements, in the same method. Most of those were relaxed by a learned potential and then loosely by DFT, which in a few left the potential's cell as it was.", "In our tests the cohesive energies of 22 transition metals missed by 0.4 eV per atom on average, and a compound carries its elements' errors in proportion.", "The states at the Fermi level are averaged over about 0.1 eV.", "A label such as Zr1 counts that element's sites, in the structure's order.", "The formation energy is relative to ω-Zr (lower in r²SCAN than its usual form), ferromagnetic fcc Co (lower in r²SCAN than its usual form) and fcc Ir.", "Our list of phases has no other structure of this formula, so none was compared.", "r²SCAN puts the magnetic metals Cr, Fe and Co too low in energy beside many of their compounds, so one that has been made can seem unstable, most of all where that element is among its competing phases. In our tests, the formation energies of CoSb, Co₂P, Zr₂Co, HfCo₂, FeGe, FeSi and Cr₃Si lay about 0.1 to 0.2 eV per atom above measured ones, but those of Pt's alloys with Cr or Fe (CrPt₃, FePt, FePt₃ and Fe₃Pt) lay about as far below."], "values": {"formation_energy_eV_per_atom": -0.379, "energy_above_hull_meV_per_atom": 66, "cohesive_energy_eV_per_atom": 6.01, "band_gap_eV": 0.0, "states_at_fermi_level_per_eV_per_atom": 0.88, "unenhanced_sommerfeld_coefficient_mJ_per_K2_per_mol_of_atoms": 2.07, "density_g_per_cm3": 8.64, "volume_Å3_per_atom": 18.41, "magnetic_order": "none", "formation_energy_with_spin_orbit_eV_per_atom": -0.384, "band_gap_with_spin_orbit_eV": 0.0, "states_at_fermi_level_with_spin_orbit_per_eV_per_atom": 0.88, "dimensions_of_bonding": 3, "is_polar": false, "nearest_neighbours_Å": {"Co–Co": 2.42, "Zr–Co": 2.59, "Zr–Ir": 2.83}, "neighbours": {"Zr1": "4 Co at 2.59 Å, 8 Zr at 3.14 Å and 2 Ir at 3.39 Å", "Zr2": "3 Co (1 at 2.72 and 2 at 2.80 Å), 2 Ir at 2.83 Å and 10 Zr at 3.14 to 3.61 Å", "Co": "1 Co at 2.42 Å and 8 Zr (2 at 2.59, 2 at 2.72 and 4 at 2.80 Å)", "Ir": "10 Zr (8 at 2.83 and 2 at 3.39 Å)"}, "lowest_mixture_of_other_formulas": [{"formula": "ZrCo", "space_group": "Pm-3m", "share_of_atoms": 0.5, "formation_energy_eV_per_atom": -0.318, "structure_is_from": "the Materials Project"}, {"formula": "Zr2Ir", "space_group": "Pnma", "share_of_atoms": 0.375, "formation_energy_eV_per_atom": -0.765, "structure_is_from": "Alexandria"}, {"formula": "Zr", "share_of_atoms": 0.125}], "energy_above_that_mixture_meV_per_atom": 66}, "structure": {"cell": {"a": 6.596, "c": 13.544}, "sites": [["Zr", "4c", 0, 0, 0], ["Zr", "16l", 0.1697, 0.6697, 0.1453], ["Co", "8h", 0.3705, 0.8705, 0], ["Ir", "4a", 0, 0, 0.25]], "relaxed_in": "r²SCAN", "before_relaxation": {"source": "a calculated one from the Alexandria database", "space_group": "I4/mcm", "cell": {"a": 6.639, "c": 13.554}, "sites": [["Zr", "4c", 0, 0, 0], ["Zr", "16l", 0.1692, 0.6692, 0.146], ["Co", "8h", 0.3705, 0.8705, 0], ["Ir", "4a", 0, 0, 0.25]]}}, "notes_on_the_results": {"notes": ["No lower state came from starting with parallel or opposed spins."]}, "run_times": {"relaxation_and_ground_state": ["The learned potential PET-OMat, first guess at the structure, which DFT may not use (16 atoms): 7 s on 4 vCPUs (AMD EPYC).", "r²SCAN single point, 6 runs (16 atoms): from 14 s (128 k-points, light settings) to 43 s (147 k-points, spin-polarised, light settings) on 4 vCPUs (AMD EPYC), summing to 2.7 min.", "r²SCAN single point, 6 runs: from 13 s (16 atoms, 392 k-points) to 45 s (32 atoms, 64 k-points, spin-polarised, light settings) on 16 vCPUs (AMD EPYC), summing to 2.7 min.", "r²SCAN relaxation (16 atoms, 147 k-points, 5 steps): 10 s on 16 vCPUs (AMD EPYC).", "r²SCAN single point with band energies (16 atoms, 147 k-points, bands at 90 k-points): 13 s on 16 vCPUs (AMD EPYC).", "r²SCAN single point with density of states (16 atoms, 75 k-points, 600-point k-mesh for the density of states): 11 s on 16 vCPUs (AMD EPYC).", "r²SCAN+SOC single point with density of states (16 atoms, 75 k-points, 600-point k-mesh for the density of states): 36 s on 16 vCPUs (AMD EPYC).", "Together these used 74 vCPU-minutes."]}}